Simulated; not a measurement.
{"formula": "VWMo14", "space_group": "Cmmm", "property": "optical response and colour of a metal", "method": {"name": "r²SCAN", "program": "dft", "known_error": "In our tests on 21 metals, its reflectance near 633 nm missed the measured one by 4 percentage points in the median, but by 19 to 28 in copper, TiN and AuAl₂, and in an earlier test by 38 in VN."}, "notes": ["The spectrum is that of independent particles, without local fields or spin–orbit coupling. The free electrons' damping isn't calculated, but taken as 0.1 eV. The transitions between bands are smeared by 0.1 eV, and their lifetimes, which would smooth peaks and dips, are left out.", "A reflectance is a flat surface's at normal incidence, and the colour is that of its mirror reflection in daylight. They and ε are means over polarisations. The film is free-standing and has that mean ε, and the sunlight is AM1.5G. The sphere is far smaller than the wavelength, and a value for a range is a mean over photon energy.", "The lowest plasmon is taken as the first energy at which ε₁ rises through zero with an ε₂ under 2, or under 5 if that zero is sharp. The strongest peak of energy loss can lie far higher. Over 8 eV ε₁ often grazes zero, so the plasmon can be many eV wide, and another zero could have counted. Its energy hasn't been tested against measurement."], "structure": {"cell": {"a": 6.283, "b": 8.886, "c": 8.886}, "sites": [["V", "2a", 0, 0, 0], ["W", "2b", 0.5, 0, 0], ["Mo", "2c", 0.5, 0, 0.5], ["Mo", "2d", 0, 0, 0.5], ["Mo", "4e", 0.25, 0.25, 0], ["Mo", "4f", 0.25, 0.25, 0.5], ["Mo", "8n", 0, 0.2494, 0.2486], ["Mo", "8o", 0.2486, 0, 0.2485]], "relaxed_in": "r²SCAN", "starting_structure": "a calculated one from the Alexandria database"}, "values": {"unscreened_plasma_energy_of_free_electrons_eV": 7.92, "least_unscreened_plasma_energy_over_polarisations_eV": 7.78, "polarisation_of_plasmon_and_onset": "none, as they are those of the mean ε", "lowest_plasmon_eV": 11.12, "interband_onset_eV": null, "reflectance_percent": {"450 nm": 59, "550 nm": 58, "633 nm": 61, "650 nm": 61}, "permittivity_at_633_nm": {"ε1": 0.01, "ε2": 31}, "interband_ε2": {"0.5 eV": 19, "0.75 eV": 20, "1 eV": 23, "1.25 eV": 25, "1.5 eV": 28, "2 eV": 30, "3 eV": 24, "5 eV": 20}, "colour_CIELAB": {"L*": 81, "a*": 1, "b*": 0, "C*": 1}, "sunlight_absorbed_by_an_opaque_piece_percent": 34, "daylight_through_a_10_nm_film_percent": 14, "width_of_hyperbolic_range_eV": 0.0, "absorption_of_a_small_sphere_in_water_um2_per_um3": {"400 to 700 nm": 9.2, "700 to 1350 nm": 4.3}, "mean_interband_ε2_from_800_to_2500_nm": 23}, "ground_state": {"method": "r²SCAN", "program": "dft", "energy_above_hull_meV_per_atom": 0, "magnetic_order": "none"}, "notes_on_the_results": {"notes": ["The free electrons' plasma energy is 7.92 eV (8.0 along a, 8.0 along b and 7.8 along c). The mean ε₁ first rises through zero at 1.52 eV, but with an ε₂ of 31 that is too damped to count as a plasmon. The lowest zero that is sharp, or has little loss, is the plasmon at 11.12 eV.", "Up to 8 eV, the mean ε₂ of the transitions between bands has local peaks of 32 at 1.8 eV and 28 at 4.5 eV. It is already over 1 at 0.3 eV, the lowest energy that is looked at, so no onset is given. A clear window, in which it stays under 1 just above the plasmon, is looked for only where the plasmon lies under 5 eV.", "At 633 nm, by axis, ε is −0.24 + 32i along a, −0.01 + 30i along b and 0.27 + 31i along c.", "The absorption of a small sphere of it in water has no strong, clear peak between 0.5 and 5 eV, but rises to 20 μm² per μm³ by 5 eV. The sphere's plasmon needs ε₁ near −3.5 and a small ε₂.", "From 1.84 eV to 2.07 eV, ε₁ is negative for one polarisation and positive for another, and that is the widest of several such stretches. But to count as hyperbolic it has to be larger in size than ε₂ in both, and no such range is 0.05 eV wide. Within that stretch it comes nearest at 2.00 eV, where ε is −0.32 + 31i along a, 0.04 + 30i along b and 0.34 + 30i along c."]}, "run_times": {"this_property": ["r²SCAN single point with independent-particle optics (16 atoms, 256 k-points, 273 bands, k·p interpolation between the k-points): 12 min on 4 vCPUs (Intel Xeon)."]}}